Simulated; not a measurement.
{"formula": "YMnAl", "space_group": "Imma", "property": "altermagnetism and spin splitting", "method": {"name": "r²SCAN", "program": "The DFT code and BoltzTraP2 26.3.1", "known_error": "Its classing of a given order agreed with a second analysis for all 137 antiferromagnets in our tests, and r²SCAN overstated the largest splitting by 40% in the one metal that we set against photoemission (Yang et al., arXiv:2405.12575)."}, "notes": ["These values belong to the calculated collinear order, which may well not be the real one, and another order would have others.", "The remaining notes are on the crystal's structure and ground state.", "r²SCAN can give a metal moments that are too large, or that the real one lacks, and can choose the wrong order.", "r²SCAN's large moments on Mn made several metals' volumes over 5% too large in our tests."], "structure": {"cell": {"a": 5.469, "b": 5.651, "c": 7.823}, "sites": [["Y", "4e", 0, 0.25, 0.6238], ["Mn", "4c", 0.25, 0.25, 0.25], ["Al", "4a", 0, 0, 0]], "relaxed_in": "r²SCAN", "starting_structure": "a calculated one from the Materials Project"}, "values": {"is_altermagnet": true, "largest_spin_moment_within_a_sphere_μB": 3.82, "wave_type": "d", "mean_splitting_in_the_top_1_eV_of_filled_states_eV": 0.174, "mean_splitting_in_the_bottom_1_eV_of_empty_states_eV": 0.17, "largest_splitting_in_those_filled_states_eV": 1.098, "largest_spin_polarisation_of_a_current_percent": 58, "is_clearly_below_other_sorts_of_order": null, "best_other_order_less_best_altermagnet_meV_per_magnetic_atom": 34}, "ground_state": {"method": "r²SCAN", "program": "dft", "energy_above_hull_meV_per_atom": 0, "magnetic_order": "antiferromagnetic"}, "notes_on_the_results": {"notes": ["In the calculated order, spins are opposed in all of the Mn–Mn pairs at 2.73 Å. The real crystal's pattern can be another.", "It is an altermagnet, of d-wave type. No translation or inversion takes one spin's atoms to the other's, but a twofold rotation does. So the two spins' bands are split, with a sign that changes across two surfaces through Γ. Of the orders that were searched, the best that isn't an altermagnet lies 34 meV per Mn higher. That compares the best order of each sort on the structure and k-points of the search's rougher runs, and so leaves out what each gains by relaxing. An order that alternates from cell to cell is no altermagnet. For each of the 4 distinct ways to double the cell, the one that is most like this order was also run, with no atom moved from this order's own relaxed structure. The lowest of those, which alternates across the (011) planes, lies 49 meV per Mn higher. The energy that is given for the best other order counts the lowest of the doubled cells too.", "The splittings leave out spin–orbit coupling, and are between each band and the same band of the other spin at its k-point. A mean splitting is over a mesh of 1,009 k-points that is skewed to keep off the planes where symmetry allows no splitting. The largest splitting found in the top 1 eV of the filled states is 1.10 eV, between −0.46 and +0.63 eV from the Fermi level, at a point near k = (0.42, 0, 0.58). Bands are paired in order of energy, which understates a splitting where they cross. By BoltzTraP2, at 300 K and with one relaxation time for both spins, a current is polarised by up to 58%, one way roughly along [3 0 2] and the other way roughly along [3 0 −2]. Here k is in the reciprocal axes of the conventional cell."]}, "run_times": {"this_property": ["r²SCAN single point with band energies (6 atoms, 9×9×9 k-mesh, bands at 504 k-points, spin-polarised): 19 s on 16 vCPUs (AMD EPYC).", "BoltzTraP2, band interpolation and Boltzmann transport for one spin (6 atoms, 5 bands, 476 irreducible k-points): 3 s on 16 vCPUs (Intel Xeon).", "r²SCAN single point (6 atoms, 384 k-points, spin-polarised): 20 s on 4 vCPUs (AMD EPYC).", "r²SCAN single point, 4 runs (12 atoms, 192 k-points, spin-polarised): 15 to 18 s each on 16 vCPUs (AMD EPYC), summing to 67 s.", "Together these used 25 vCPU-minutes."]}}